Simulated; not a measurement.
{"formula": "LiWO3", "space_group": "C2/m", "property": "electric field gradients and quadrupole couplings", "method": {"name": "r²SCAN+U (U = 3 eV on W)", "program": "dft", "known_error": "In our tests on 74 crystals, none a known magnet or with a U, 83 quadrupole couplings lay typically 10% from the measured ones, but small ones can be far off, and in four salts with nearly degenerate d orbitals Fe's Mössbauer splittings were mostly 1.6 to 3 times too large."}, "notes": ["The gradients are for atoms at rest. Vzz is the tensor's principal value of largest size. A coupling is the size of eQVzz/h, for the isotope's tabulated quadrupole moment Q (Stone, IAEA, INDC(NDS)-0833, 2021). A site's number counts its element's sites in the structure's order.", "Spin–orbit coupling is left out, which can move the gradients at and beside W. In our tests it moved some heavy elements' by next to nothing, and Bi's in Bi₂Se₃ by over half.", "We haven't compared a gradient at W with measurement, so the known error doesn't cover it.", "The remaining notes are on the crystal's structure and ground state.", "A U works against bonds between atoms of Mo or W, and favours moments in their place. There are such bonds in this crystal, whose energy above the hull may therefore be much too high, unless the competing phases have them too.", "In our tests on oxides, the gap in r²SCAN with a U missed measured ones by 0.5 eV on average, and was about as often too wide as too narrow."], "values": {"sites": {"Li": {"Vzz_1e21_V_per_m2": 0.075, "asymmetry": 0.21, "Vzz_axis": "at 79° to its shortest bond (to O)", "isotope": "7Li", "quadrupole_coupling_size_MHz": 0.072, "highest_NQR_line_MHz": 0.036}, "W": {"Vzz_1e21_V_per_m2": -10.1, "asymmetry": 0.07}, "O1": {"Vzz_1e21_V_per_m2": 2.46, "asymmetry": 0.37, "isotope": "17O", "quadrupole_coupling_size_MHz": 1.52, "highest_NQR_line_MHz": 0.445}, "O2": {"Vzz_1e21_V_per_m2": -2.39, "asymmetry": 0.76, "isotope": "17O", "quadrupole_coupling_size_MHz": 1.48, "highest_NQR_line_MHz": 0.408}}}, "structure": {"cell": {"a": 5.123, "b": 8.638, "c": 5.471, "beta": 110.61}, "sites": [["Li", "4i", 0.1578, 0, 0.3623], ["W", "4g", 0, 0.3509, 0], ["O", "4i", 0.2558, 0, 0.7424], ["O", "8j", 0.233, 0.3238, 0.8016]], "relaxed_in": "r²SCAN+U (U = 3 eV on W)", "starting_structure": "a calculated one from the Alexandria database"}, "ground_state": {"method": "r²SCAN+U", "program": "dft", "energy_above_hull_meV_per_atom": 58, "magnetic_order": "none"}, "run_times": {"this_property": ["r²SCAN+U single point with electric field gradients (10 atoms, 360 k-points): 20 s on 4 vCPUs (Intel Xeon)."]}}